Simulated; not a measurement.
{"formula": "Y6Ir2In", "space_group": "Immm", "property": "electric field gradients and quadrupole couplings", "method": {"name": "r²SCAN", "program": "dft", "known_error": "These runs use's own PAW data, which differ from the ground state's."}, "notes": ["The gradients are for atoms at rest. Vzz is the tensor's principal value of largest size. A coupling is the size of eQVzz/h, for the isotope's tabulated quadrupole moment Q (Stone, IAEA, INDC(NDS)-0833, 2021). A site's number counts its element's sites in the structure's order.", "Spin–orbit coupling is left out, which can move the gradients at and beside Ir and In. In our tests it moved some heavy elements' by next to nothing, and Bi's in Bi₂Se₃ by over half."], "caution": "Some of these results are doubtful; see the notes after them.", "values": {"sites": {"Y1": {"Vzz_1e21_V_per_m2": 5.71, "asymmetry": 0.36}, "Y2": {"Vzz_1e21_V_per_m2": -2.43, "asymmetry": 0.26}, "Y3": {"Vzz_1e21_V_per_m2": -10.2, "asymmetry": 0.08}, "Ir1": {"Vzz_1e21_V_per_m2": 40.6, "asymmetry": 0.44, "Vzz_axis": "along c", "isotope": "191Ir", "quadrupole_coupling_size_MHz": 802, "highest_NQR_line_MHz": 413}, "Ir2": {"Vzz_1e21_V_per_m2": 18.1, "asymmetry": 1.0, "isotope": "191Ir", "quadrupole_coupling_size_MHz": 356, "highest_NQR_line_MHz": 206}, "In1": {"Vzz_1e21_V_per_m2": 2.88, "asymmetry": 0.7, "isotope": "115In", "quadrupole_coupling_size_MHz": 53.7, "highest_NQR_line_MHz": 8.58}, "In2": {"Vzz_1e21_V_per_m2": -5.53, "asymmetry": 0.93, "isotope": "115In", "quadrupole_coupling_size_MHz": 103, "highest_NQR_line_MHz": 15.9}}}, "structure": {"cell": {"a": 9.466, "b": 9.687, "c": 10.352}, "sites": [["Y", "8l", 0, 0.2959, 0.2382], ["Y", "8m", 0.1891, 0, 0.17], ["Y", "8n", 0.285, 0.3179, 0], ["Ir", "4g", 0, 0.1677, 0], ["Ir", "4i", 0, 0, 0.3727], ["In", "2b", 0, 0.5, 0.5], ["In", "2d", 0.5, 0, 0.5]], "relaxed_in": "r²SCAN", "starting_structure": "a calculated one from the Alexandria database"}, "ground_state": {"method": "r²SCAN", "program": "dft", "energy_above_hull_meV_per_atom": 19, "magnetic_order": "none"}, "notes_on_the_results": {"notes": ["By Löwdin's projections in the DFT code, Ir1's d orbitals hold 8.15 electrons, and dxy + dx²−y² − (dxz + dyz)/2 − dz² is −0.03, with z along the axis of Vzz; Ir2's d orbitals hold 8.17 electrons, and dxy + dx²−y² − (dxz + dyz)/2 − dz² is −0.07, with z along the axis of Vzz. These counts move charge from anions to cations, so they compare only between sites with like neighbours, and to about 0.03 electron. A positive imbalance makes Vzz more positive, but uneven p orbitals, which aren't counted, often outweigh it.", "The gradient at Ir1 and Ir2 is less sure than the known error says.", "At Y1, Y2, Y3, In1 and In2, a coarser mesh of k-points may change the gradient by up to a quarter, or by 0.04 × 10²¹ V/m² where it is small.", "Where the asymmetry is near 1, Vzz's sign and axis say little."]}, "run_times": {"this_property": ["r²SCAN single point with electric field gradients (18 atoms, 384 k-points): 1.7 min on 4 vCPUs (Intel Xeon).", "r²SCAN single point with electric field gradients on a coarser k-mesh as a check (18 atoms, 192 k-points): 34 s on 4 vCPUs (Intel Xeon).", "r²SCAN single point (18 atoms, 192 k-points): 23 s on 16 vCPUs (AMD EPYC).", "Together these used 15 vCPU-minutes."]}}